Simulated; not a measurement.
{"about": "The threshold displacement energy is the least kinetic energy that one atom of a crystal has to be given for a defect to be left behind. It decides which ions and electrons damage the crystal in plasma etching, ion implantation and electron microscopy, and it depends strongly on the direction of the kick.", "case": "Al, bonded to 4 As, in AlAs (zinc blende structure), kicked in one direction (about 3° off [1 0 0], 53° from pointing at a bonded neighbour)", "series": ["Displacing Al, bonded to 4 As, in AlAs (zinc blende structure), as the kick's direction (indexed in cubic axes) changes", "Displacing an atom A, bonded to 4 X, in crystals AX of the zinc blende structure, with the kick's direction fixed (about 3° off [1 0 0], 53° from pointing at a bonded neighbour), as the crystal changes"], "method": "Born–Oppenheimer molecular dynamics in r²SCAN, in VASP (plane waves to 300 eV, the PAW files Al, As, one mean-value k-point, no spin, and Gaussian smearing of 0.1 eV), in a cell of 144 atoms at the lattice constants of r²SCAN. One atom of the relaxed crystal is given the kick, and our own velocity Verlet integrator moves the atoms on VASP's forces. Friction on the half of the atoms that lie farthest from the kick stands in for the rest of the crystal. A trajectory ends once every atom is back on a site of its own element, though not necessarily its first one, or once the damage has stopped changing. What is left is then relaxed, and counts as damage if an atom is still out of place and the cell lies over 0.5 eV above the perfect one. The kick is raised in strides of 20%, or more while no atom gets far, and the first stride that leaves damage is halved. Where an atom first went over 1.8 bonds and came back, at under two thirds of the threshold, the kicks 9.5% on either side are tried too.", "limits": "The nuclei are classical and start at rest, with no thermal or zero-point motion, which would blur the threshold. The electrons stay in their lowest state without spin, so excited states and doping play no part. The cell as a whole is neutral, though a vacancy and an interstitial in it can take opposite charges. Damage counts as lasting if it's still there at the end, however small the barrier to its healing, so much of it may not survive at room temperature. A stronger kick doesn't always leave more damage, and a narrow window of damage can be missed between the kicks that were tried, or below them.", "tests_of_the_method": "The cell's size, the friction and the rules for ending a trajectory were tested without DFT, on 180 thresholds in eight classical models of Si, diamond, SiC, GaN, CdTe, quartz and MgO, against longer runs in cells of about 4,000 atoms with no friction, and with the damage relaxed in both. Of the thresholds for any damage, 60% were the same and 86% within 20%, but 8% differed by over a factor of 1.5, and those for a vacancy and an interstitial did about as well. In the same models a search in steps of 9.5% found a lower window of damage in a tenth of the cases, a median 30% lower. The PAW files' errors at short range are from two free atoms' energy in r²SCAN, in VASP at 400 eV, less that with all electrons, in PySCF. Of 24 relaxed vacancy–interstitial pairs that were drawn at random (in Al2O3, AlN, GaAs, Ge, MgO, Si3N4, SiC, SiGe, SiO2), and run for 0.5 ps at about 250 K, 24 lasted. ", "lab_check": "In tetrahedral semiconductors this method passed its check against measurements. It sets r²SCAN's least threshold for a vacancy and an interstitial, over 10 to 16 directions, against one study's least threshold for each atom, as measured by irradiation with electrons: Si in Si, 10.4 against 12.9 eV (−19%, Loferski and Rappaport, Phys. Rev. 111, 432 (1958)); Ge in Ge, 9.52 against 14.5 eV (−34%, Loferski and Rappaport, Phys. Rev. 111, 432 (1958)); C in diamond, 31.1 against 35 eV (−11%, Phys. Rev. B 14, 3690 (1976)); C in SiC (3C), 18 against 21 eV (−14%, Limoge, C. R. Physique 9, 370 (2008)); As in GaAs, 10.4 against 10 eV (+4%, Barry et al., IEEE Trans. Nucl. Sci. 37, 1726 (1990)); P in InP, 10.4 against 8 eV (+30%, Massarani and Bourgoin, Phys. Rev. B 34, 2470 (1986)); Ga in GaN, 23.7 against 19 eV (+25%, IEEE Trans. Nucl. Sci. (2002)). The median error is 19%, against a pass mark of 25%. Of the 13 pairs whose measured values differ by a factor of 1.5 or more, 11 are in the right order, against a mark of 80%, and the error in their log ratios is 32% of those ratios' size, against a mark of 50%. Our rule for an empty site was changed after InP's first results had been seen. That is 7 of the 14 atoms that were planned, and the rest were left out for their cost and their little use in chips. Indium in InP wasn't among them, as its two measurements disagree (3 to 4 eV, and 6.7), but our 10.4 eV is at least 55% over both, and with 6.7 the pairs' order would just miss its mark. Our damage may be among any element and has to last only a picosecond or less, whereas a measurement is put down to one element, and sees only defects that last far longer.", "crystal_in_r²SCAN": {"name": "AlAs (zinc blende structure)", "axes_in_which_directions_are_indexed_Å": {"a": [5.676, 0.0, 0.0], "b": [0.0, 5.676, 0.0], "c": [0.0, 0.0, 5.676]}, "volume_per_atom_Å³": 22.86, "masses_Da": {"Al": 26.98, "As": 74.92}, "shortest_distance_between_the_supercell's_images_Å": 16.5, "the_struck_atom's_bonds_Å": {"As": [2.46, 2.46, 2.46, 2.46]}, "the_struck_atom's_Bader_charge": 1.98, "mean_Bader_charges": {"Al": 1.98, "As": -1.98}}, "direction": {"name": "about 3° off [1 0 0], 53° from pointing at a bonded neighbour", "unit_vector": [0.999, 0.008, -0.052], "atoms_near_its_line": [{"element": "As", "ahead_Å": 1.36, "aside_Å": 2.05}, {"element": "As", "ahead_Å": 1.48, "aside_Å": 1.96}, {"element": "As", "ahead_Å": 4.17, "aside_Å": 2.19}, {"element": "As", "ahead_Å": 4.34, "aside_Å": 1.83}]}, "threshold_displacement_energy_in_r²SCAN": {"for_any_lasting_damage": {"eV": 23.7, "between_eV": [22.6, 24.8]}, "for_a_vacancy_and_an_interstitial": {"eV": 23.7, "between_eV": [22.6, 24.8]}, "about": "Each is the middle of the two kicks that it lies between. The second needs an empty site: one that is left over when as many sites as possible are each given an atom of their own, within 0.8 of their shortest bond, or 0.65 for an atom of another element that has a nearer site. The second is usually sought up to three times the first, or 153 eV. The first also counts switched bonds and swapped atoms, if they cost over 0.5 eV. Either counts damage among any of the crystal's elements, and not only the struck one."}, "kicks_tried_in_r²SCAN": [{"kick_eV": 6.91, "outcome": "no damage: the crystal healed", "farthest_move_of_the_struck_atom_Å": 2.56, "most_kinetic_energy_of_another_atom_eV": 1.3, "fs": 224, "steps": 60, "drift_in_energy_as_percent_of_the_kick": 0.8}, {"kick_eV": 8.29, "outcome": "no damage: the crystal healed", "farthest_move_of_the_struck_atom_Å": 3.05, "most_kinetic_energy_of_another_atom_eV": 1.1, "fs": 198, "steps": 60, "drift_in_energy_as_percent_of_the_kick": 0.5}, {"kick_eV": 9.95, "outcome": "no damage: the crystal healed", "farthest_move_of_the_struck_atom_Å": 3.39, "most_kinetic_energy_of_another_atom_eV": 1.2, "fs": 186, "steps": 64, "drift_in_energy_as_percent_of_the_kick": 0.2}, {"kick_eV": 11.9, "outcome": "no damage: the crystal healed", "farthest_move_of_the_struck_atom_Å": 3.66, "most_kinetic_energy_of_another_atom_eV": 1.5, "fs": 190, "steps": 70, "drift_in_energy_as_percent_of_the_kick": 0.3}, {"kick_eV": 14.3, "outcome": "no damage: the crystal healed", "farthest_move_of_the_struck_atom_Å": 3.89, "most_kinetic_energy_of_another_atom_eV": 1.7, "fs": 213, "steps": 78, "drift_in_energy_as_percent_of_the_kick": -0.3}, {"kick_eV": 17.2, "outcome": "no damage: the crystal healed", "farthest_move_of_the_struck_atom_Å": 4.1, "most_kinetic_energy_of_another_atom_eV": 3.4, "fs": 490, "steps": 144, "drift_in_energy_as_percent_of_the_kick": -0.2}, {"kick_eV": 20.6, "outcome": "no damage: the crystal healed, after 2 Al atoms had changed places", "farthest_move_of_the_struck_atom_Å": 4.86, "most_kinetic_energy_of_another_atom_eV": 6.0, "fs": 545, "steps": 172, "drift_in_energy_as_percent_of_the_kick": -0.5}, {"kick_eV": 22.6, "outcome": "no damage: the crystal healed as it was relaxed, after 2 Al atoms had changed places", "farthest_move_of_the_struck_atom_Å": 5.76, "most_kinetic_energy_of_another_atom_eV": 7.9, "fs": 1639, "steps": 391, "drift_in_energy_as_percent_of_the_kick": -0.8}, {"kick_eV": 24.8, "outcome": "damage (empty sites: 1 Al; atoms between sites or sharing one: 1 Al)", "farthest_move_of_the_struck_atom_Å": 5.83, "most_kinetic_energy_of_another_atom_eV": 10.5, "stored_energy_eV": 6.6, "fs": 922, "steps": 249, "drift_in_energy_as_percent_of_the_kick": -0.7}], "course_of_the_weakest_damaging_kick_in_r²SCAN": {"kick_eV": 24.8, "columns": ["fs", "the struck atom's distance from its site, Å", "its kinetic energy, eV", "the cell's potential energy, eV"], "rows": [[3.39, 0.45, 23.84, 0.97], [5.13, 0.67, 22.77, 2.03], [7.81, 1.01, 20.94, 3.81], [10.6, 1.34, 19.53, 5.08], [16.37, 2.02, 19.11, 5.06], [24.07, 2.92, 18.35, 5.51], [36.62, 4.12, 6.08, 15.15], [53.39, 4.47, 0.13, 11.48], [81.0, 4.63, 0.34, 15.87], [123.14, 5.44, 0.66, 17.37], [180.36, 5.6, 0.6, 14.11], [272.59, 5.59, 0.43, 11.59], [405.93, 4.48, 0.09, 12.54], [610.46, 5.68, 0.44, 10.83], [912.38, 5.44, 0.11, 9.56]], "highest_potential_energy": {"eV": 17.44, "as_percent_of_the_kick": 70, "fs": 87.4, "the_struck_atom's_distance_from_its_site_Å": 4.71}, "most_kinetic_energy_of_another_atom": {"element": "Al", "eV": 10.46, "fs": 64.0}, "closest_approaches_Å": {"Al–Al": 1.72, "Al–As": 1.92, "As–As": 3.03}, "error_of_the_PAW_files_for_two_free_atoms_that_close_as_percent_of_the_kick": {"Al–Al": -0.1, "Al–As": 0.0}}, "what_it_leaves_in_r²SCAN": {"kick_eV": 24.8, "the_struck_atom_ends": "on another site of its own element, 5.5 Å from its start", "empty_sites": [{"element": "Al", "from_the_struck_atom's_site_Å": 0.0}], "atoms_out_of_place": 1, "those_atoms": [{"atom": "another Al (number 26)", "moved_Å": 2.37, "nearest_site": "Al", "from_that_site_Å": 2.37, "from_the_nearest_empty_site_or_its_periodic_image_Å": 7.27, "neighbours_Å": [["Al", 2.65], ["Al", 2.67], ["Al", 2.71], ["Al", 2.71], ["As", 2.72], ["As", 2.77], ["As", 2.77], ["As", 2.82]]}], "atoms_that_took_a_like_atom's_site": 1, "stored_energy_eV": 6.6, "stored_as_percent_of_the_kick": 27}, "energies_by_method": {"about": "Single points in VASP, without spin, on the r²SCAN structures from the kick of 24.8 eV, each less the perfect cell's energy in the same method. They show how far the methods agree on the energies behind the threshold, and aren't thresholds themselves.", "potential_energy_of_its_highest_frame": {"r²SCAN": {"eV": 17.44}, "PBEsol": {"eV": 16.08, "percent_over_r²SCAN": -7.8}, "RPBE": {"eV": 16.68, "percent_over_r²SCAN": -4.4}, "HSE06": {"eV": 17.57, "percent_over_r²SCAN": 0.7}, "with_other_settings": {"r²SCAN on four k-points": {"eV": 17.49, "percent_over_r²SCAN": 0.3}, "r²SCAN at 500 eV, with the PAW files Al_GW, As_GW": {"eV": 17.43, "percent_over_r²SCAN": -0.1}}, "the_methods_agree_on_its_sign": true}, "energy_stored_in_the_relaxed_damage": {"r²SCAN": {"eV": 6.6}, "PBEsol": {"eV": 5.53, "percent_over_r²SCAN": -16.2}, "RPBE": {"eV": 5.62, "percent_over_r²SCAN": -14.9}, "HSE06": {"eV": 6.75, "percent_over_r²SCAN": 2.2}, "with_other_settings": {"r²SCAN on four k-points": {"eV": 6.61, "percent_over_r²SCAN": 0.2}, "r²SCAN at 500 eV, with the PAW files Al_GW, As_GW": {"eV": 6.66, "percent_over_r²SCAN": 1.0}}, "the_methods_agree_on_its_sign": true}, "spin": "In r²SCAN, a start from parallel moments on the atoms around the damage finds no lower state with spin."}, "projectiles_from_r²SCAN's_threshold_for_any_damage": {"about": "The least energy with which each could hand a free atom of this element 23.7 eV, in one head-on collision. These aren't a real ion's thresholds: it loses energy on its way in and pushes on several atoms at once, but in a compound can hand on more by way of another element's atom.", "ions_eV": {"H": 171.0, "He": 52.7, "B": 29.0, "F": 24.4, "Ar": 24.6, "As": 30.4, "Xe": 41.9}, "electron_keV": 237.0}, "structures": {"about": "Lengths are in Å, positions are Cartesian, and atoms are counted from 0.", "primitive_cell": {"symbols": ["Al", "As"], "cell": [[0.0, 2.8381, 2.8381], [2.8381, 0.0, 2.8381], [2.8381, 2.8381, 0.0]], "positions": [[0.0, 0.0, 0.0], [1.4191, 1.4191, 1.4191]]}, "struck_atom_of_the_primitive_cell": 0, "supercell_in_primitive_vectors": [[-5, 2, 2], [-2, 5, -1], [2, 1, -5]], "struck_atom_of_the_supercell": {"number": 0, "starts_at": [14.191, -11.352, -2.838]}, "supercell_after_the_kick_of_24.8_eV": {"symbols": ["Al", "As", "Al", "As", "Al", "As", "Al", "As", "Al", "As", "Al", "As", "Al", "As", "Al", "As", "Al", "As", "Al", "As", "Al", "As", "Al", "As", "Al", "As", "Al", "As", "Al", "As", "Al", "As", "Al", "As", "Al", "As", "Al", "As", "Al", "As", "Al", "As", "Al", "As", "Al", "As", "Al", "As", "Al", "As", "Al", "As", "Al", "As", "Al", "As", "Al", "As", "Al", "As", "Al", "As", "Al", "As", "Al", "As", "Al", "As", "Al", "As", "Al", "As", "Al", "As", "Al", "As", "Al", "As", "Al", "As", "Al", "As", "Al", "As", "Al", "As", "Al", "As", "Al", "As", "Al", "As", "Al", "As", "Al", "As", "Al", "As", "Al", "As", "Al", "As", "Al", "As", "Al", "As", "Al", "As", "Al", "As", "Al", "As", "Al", "As", "Al", "As", "Al", "As", "Al", "As", "Al", "As", "Al", "As", "Al", "As", "Al", "As", "Al", "As", "Al", "As", "Al", "As", "Al", "As", "Al", "As", "Al", "As", "Al", "As", "Al", "As"], "cell": [[11.3525, -8.5144, -8.5144], [11.3525, -8.5144, 8.5144], [-11.3525, -8.5144, 8.5144]], "positions": [[19.68, -11.51, -2.69], [15.48, -10.07, -1.57], [14.12, -14.1, -0.1], [15.59, -12.77, 1.4], [14.19, -16.99, 2.8], [15.6, -15.61, 4.26], [17.0, -14.17, 2.81], [18.43, -12.77, 4.25], [14.2, -19.89, 5.7], [15.6, -18.44, 7.09], [8.52, -8.51, -5.68], [9.93, -7.09, -4.25], [8.55, -11.35, -2.85], [9.95, -9.94, -1.42], [11.4, -8.58, -2.91], [12.78, -7.14, -1.43], [8.54, -14.16, -0.03], [9.93, -12.77, 1.42], [11.42, -11.42, -0.07], [12.78, -9.94, 1.38], [8.36, -16.91, 2.72], [9.92, -15.66, 4.26], [11.38, -14.19, 2.8], [12.76, -12.78, 4.26], [14.18, -11.35, 2.81], [15.6, -9.93, 4.25], [9.84, -18.47, 4.29], [9.91, -18.46, 7.05], [11.46, -16.92, 5.8], [12.84, -15.53, 7.18], [14.22, -14.16, 5.66], [15.61, -12.76, 7.11], [8.5, -22.73, 8.54], [9.92, -21.29, 9.93], [5.69, -8.52, -2.85], [7.1, -7.1, -1.42], [2.84, -14.22, 0.03], [4.24, -12.76, 1.42], [5.68, -11.35, 0.0], [7.09, -9.93, 1.42], [8.52, -8.54, -0.02], [9.93, -7.1, 1.42], [2.76, -17.11, 2.92], [4.26, -15.66, 4.27], [5.62, -14.18, 2.88], [7.1, -12.78, 4.26], [8.52, -11.36, 2.84], [9.94, -9.94, 4.25], [11.36, -8.54, 2.81], [12.75, -7.1, 4.25], [5.6, -17.06, 5.81], [7.08, -15.59, 7.11], [8.48, -14.18, 5.71], [9.94, -12.77, 7.1], [11.35, -11.35, 5.68], [12.77, -9.94, 7.1], [5.56, -19.76, 8.48], [7.1, -18.46, 9.93], [8.47, -16.99, 8.54], [9.93, -15.61, 9.94], [0.02, -11.38, 0.01], [1.4, -9.92, 1.42], [2.87, -8.53, 0.04], [4.25, -7.09, 1.44], [5.66, -5.7, -0.01], [7.08, -4.27, 1.4], [0.0, -14.2, 2.84], [1.42, -12.78, 4.26], [2.82, -11.35, 2.84], [4.25, -9.93, 4.26], [5.68, -8.51, 2.84], [7.1, -7.09, 4.27], [2.83, -14.23, 5.68], [4.26, -12.78, 7.08], [5.67, -11.35, 5.67], [7.08, -9.93, 7.09], [8.51, -8.52, 5.67], [9.93, -7.09, 7.09], [2.92, -17.11, 8.43], [4.25, -15.63, 9.92], [5.66, -14.18, 8.54], [7.1, -12.77, 9.94], [8.51, -11.34, 8.52], [9.94, -9.94, 9.93], [5.68, -17.03, 11.34], [7.09, -15.61, 12.77], [-0.01, -5.62, 0.06], [1.43, -4.24, 1.47], [2.83, -2.84, 0.04], [4.26, -1.43, 1.46], [-2.84, -11.35, 2.84], [-1.42, -9.93, 4.26], [0.01, -8.49, 2.86], [1.42, -7.06, 4.26], [2.92, -5.6, 2.91], [4.13, -4.11, 4.39], [-2.85, -14.19, 5.66], [-1.42, -12.77, 7.09], [0.0, -11.36, 5.67], [1.4, -9.93, 7.1], [2.82, -8.49, 5.67], [4.23, -7.08, 7.09], [5.56, -5.65, 5.57], [6.95, -4.36, 7.19], [-0.01, -14.25, 8.46], [1.48, -12.85, 9.86], [2.86, -11.34, 8.48], [4.25, -9.93, 9.94], [5.65, -8.49, 8.49], [7.08, -7.11, 9.95], [2.87, -14.23, 11.37], [4.25, -12.76, 12.77], [5.69, -11.34, 11.36], [7.1, -9.93, 12.77], [2.82, -17.03, 14.19], [4.24, -15.61, 15.6], [0.0, 0.0, 0.01], [1.43, 1.4, 1.44], [-2.83, -5.66, 2.86], [-1.4, -4.26, 4.26], [0.05, -2.77, 2.91], [1.51, -1.53, 4.38], [-5.68, -11.35, 5.67], [-4.26, -9.93, 7.1], [-2.84, -8.51, 5.68], [-1.42, -7.1, 7.09], [0.06, -5.61, 5.74], [1.51, -4.13, 6.96], [-2.87, -11.39, 8.51], [-1.43, -9.93, 9.98], [0.02, -8.47, 8.51], [1.44, -7.07, 9.91], [-2.88, -14.21, 11.31], [-1.44, -12.73, 12.78], [0.11, -11.46, 11.24], [1.37, -9.93, 12.78], [0.02, -14.2, 14.22], [1.43, -12.79, 15.62], [-5.67, -5.68, 5.68], [-4.26, -4.24, 7.08], [-5.74, -8.56, 8.5], [-4.36, -7.01, 9.85], [-5.76, -11.48, 11.38], [-4.24, -9.94, 12.78]]}}, "run_times": ["r²SCAN relaxation of the crystal's own cell in VASP (2 atoms): 82 s on 16 vCPUs (AMD EPYC).", "r²SCAN relaxation in VASP (144 atoms): 233 s on 32 vCPUs (Intel Xeon).", "a leg of a r²SCAN trajectory in VASP, 13 runs (144 atoms): 967 to 3,665 s each on 32 vCPUs (AMD EPYC, Intel Xeon).", "r²SCAN relaxation after a trajectory, in VASP, 2 runs (144 atoms): 287 to 463 s each on 32 vCPUs (AMD EPYC, Intel Xeon).", "single points in VASP (r²SCAN, PBEsol, RPBE), 3 runs (144 atoms): 139 to 316 s each on 32 vCPUs (AMD EPYC, Intel Xeon).", "single point in VASP (r²SCAN), 7 runs (144 atoms): 214 to 395 s each on 32 vCPUs (AMD EPYC, Intel Xeon).", "single points in VASP (r²SCAN, HSE06), 3 runs (144 atoms): 1,041 to 1,291 s each on 32 vCPUs (AMD EPYC, Intel Xeon).", "r²SCAN single point in VASP, with Bader's charges by critic2 (144 atoms): 220 s on 32 vCPUs (AMD EPYC)."]}